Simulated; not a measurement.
{"formula": "CaCuMg14O16", "space_group": "Pmmm", "property": "magnetic ground state among collinear orders", "method": {"name": "r²SCAN", "program": "dft", "known_error": "On insulators without a U in our tests, it told rightly whether a magnet has a net moment or is an antiferromagnet in 124 of 135, missed measured ordered moments by 0.4 μB on average, and gave an order to 9 of 22 that really have none. Its competing phases and elements may have used any of our builds. Put on one zero, their energies agreed within 0.13 meV per atom in nine of ten, but about one magnetic run in fifty ended in another state."}, "notes": ["The moments are spins alone, and a site's is that within a sphere whose radius is about 0.4 of its atom's shortest bond.", "A label such as O5 counts that element's sites, in the structure's order."], "caution": "Some of these results are doubtful; see the notes after them.", "values": {"magnetic_order": "antiferromagnetic", "kind_of_order_is_decided_in_this_method": true, "net_moment_μB_per_formula_unit": 0.0, "site_moments_μB": {"Cu": [0.62, -0.62], "O5": [0.07, -0.07]}, "list_of_orders": [{"order": "the ground state's order (spins opposed in all of the Cu–Cu pairs at 4.28 Å, all at 8.42 Å and all at 8.56 Å)", "energy_meV_per_magnetic_atom": -17.9}, {"order": "spins opposed in all of the Cu–Cu pairs at 4.28 Å, all at 8.42 Å and none at 8.56 Å", "energy_meV_per_magnetic_atom": -17.9}, {"order": "spins opposed in all of the Cu–Cu pairs at 4.28 Å, none at 8.42 Å and none at 8.56 Å", "energy_meV_per_magnetic_atom": -15.7}, {"order": "spins opposed in all of the Cu–Cu pairs at 4.28 Å, none at 8.42 Å and all at 8.56 Å", "energy_meV_per_magnetic_atom": -15.7}, {"order": "parallel spins", "energy_meV_per_magnetic_atom": 0}]}, "structure": {"cell": {"a": 4.269, "b": 8.41, "c": 8.581}, "sites": [["Ca", "1a", 0, 0, 0], ["Cu", "1e", 0, 0.5, 0], ["Mg", "1c", 0, 0, 0.5], ["Mg", "1g", 0, 0.5, 0.5], ["Mg", "2o", 0.5, 0.2577, 0], ["Mg", "2p", 0.5, 0.251, 0.5], ["Mg", "2s", 0.5, 0, 0.2563], ["Mg", "2t", 0.5, 0.5, 0.2515], ["Mg", "4u", 0, 0.2552, 0.2553], ["O", "1b", 0.5, 0, 0], ["O", "1d", 0.5, 0, 0.5], ["O", "1f", 0.5, 0.5, 0], ["O", "1h", 0.5, 0.5, 0.5], ["O", "2m", 0, 0.2682, 0], ["O", "2n", 0, 0.2501, 0.5], ["O", "2q", 0, 0, 0.2625], ["O", "2r", 0, 0.5, 0.2631], ["O", "4v", 0.5, 0.2501, 0.249]], "relaxed_in": "r²SCAN", "starting_structure": "a calculated one from the Materials Project"}, "ground_state": {"method": "r²SCAN", "program": "dft", "energy_above_hull_meV_per_atom": 48}, "notes_on_the_results": {"notes": ["By their coarse meshes of k-points, the list's energies can be several meV off.", "Learned potentials relaxed some other structures of this formula and put them higher, and DFT didn't calculate them, so one may still be lower.", "Spins are opposed in all of the Cu–Cu pairs at 4.27 Å. The spins form alternating (111) layers, 3.5 Å apart. The pairs that O bridges at over 140° are Cu–O–Cu at 4.27 Å (180°), all opposed.", "This is the lowest state found from nine collinear starts. The list's distances and energies, per Cu, are from rougher runs with fewer k-points, on the structure relaxed from parallel spins. With the two compared states relaxed and with the full k-points, this state lies 22 meV per Cu below parallel spins. The list leaves out further states, from −2.4 up.", "Without a U, the gap in r²SCAN of a compound with moments on an open d shell can be several times too narrow."]}}